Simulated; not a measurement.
{"material": "amorphous SiO₂/largely crystalline HfO₂ with an oxide layer of 75% P and 25% Nd", "family": "dipole layers between amorphous silica and largely crystalline hafnia", "design": {"dopant": "P", "codopant": "Nd", "share": 25}, "added_cations_1e14_per_cm2": {"Nd": 1.81, "P": 5.44}, "method": "Learned potentials made this structure. NEP89 quenched the two films, and PET-MAD relaxed them, and then, with every mass set to 25 u, melted the middle of the stack at 5000 K, held it at 3200 K for 4.5 ps, cooled it to 1400 K in 9 ps and then to 100 K, and relaxed it. r²SCAN in our DFT code at 500 eV (PAW, Γ point, dipole correction) then relaxed it for up to 12 steps, towards 0.12 eV/Å. Atoms tagged 0 stayed where the potentials put them, and those tagged 2 moved as one body. The undoped stacks' and crystalline oxides' values were calculated beforehand in our DFT code, with the same PAW files. A threshold shift is the vacuum step of a blank, which is the same stack with a layer of HfO₂, less this stack's. The learned potential is poor for open 4f shells, so it melted La in place of Nd, and only the DFT relaxation tells the two apart. There Nd is trivalent, with its 4f electrons held in the core, so their levels are left out of the gap. In trials with P alone, no chain of bonds joined the silica to the hafnia in 3 of 16 cells. The shift of such a cell is that of two separate faces with the oxide between them, and not of a bonded gate stack.", "check_against_measurements": "This method missed its check: for six elements, differences between mean shifts were 0.32 V off, where 0.25 was allowed and predicting no change gives 0.44. That supports a large change's direction, and not its size. The other quantities are unchecked. No measured shift was compared for Nd. No measured shift was compared for P.", "limits": "There is no silicon channel, gate metal or fixed charge, and the layer was put at the interface by hand. The potentials have no explicit long-range electrostatics. PET-MAD's energies favour large dipoles more than r²SCAN's do, so it probably exaggerates differences between layers. The slab's free faces can set its gap. The melt's height is fixed by an assumed volume for each oxide, which the added thickness mostly repeats.", "note": "This is one small glass. Its step scatters from glass to glass by 0.6 to 1.2 V, depending on the layer, so only the mean of many is a prediction. A state's shares are as our DFT code divides it among the atoms, and another division would give other shares.", "caution": "Some of these results are doubtful; see the notes after them.", "zero_of_the_shifts": "The blank only adds HfO₂ to HfO₂, which should shift nothing, yet its vacuum step lies 0.26 ± 0.05 V from that of the stack with no layer, for an unknown cause. So the zero of these shifts is unsure by about that much, and those from the blank were mostly more negative than the measured ones.", "threshold_shift_of_all_cells_V": {"mean": -0.706, "standard_error": 0.099, "cells": 126, "mean_from_the_stack_with_no_layer": -0.432}, "r2SCAN": {"vacuum_step_hafnia_less_silica_eV": -1.551, "slab_gap_eV": 3.633, "highest_filled_state_shares": {"O": 0.95, "Si": 0.0, "Hf": 0.02, "P": 0.01, "Nd": 0.02}, "lowest_empty_state_shares": {"O": 0.4, "Si": 0.0, "Hf": 0.59, "P": 0.01, "Nd": 0.0}, "threshold_shift_V": -0.393, "largest_force_left_eV_per_angstrom": 0.113, "dopants": {"Nd": {"effective_coordination_number": 4.22, "oxygen_bond_angstrom": 2.288, "share_of_its_oxygens_on_Si": 0.11, "share_of_its_oxygens_on_Hf": 0.44}, "P": {"effective_coordination_number": 3.93, "oxygen_bond_angstrom": 1.538, "share_of_its_oxygens_on_Si": 0.04, "share_of_its_oxygens_on_Hf": 0.7}}, "Si_O_Si_bridges": 47, "oxygens_on_one_Si": 2, "O_O_bonds": 0}, "structure_from_the_learned_potentials": {"cell_angstrom": [10.5, 10.5, 30.0], "elements": "O O O O O Si Si O Si Si Si Si O O O O O O Si O O O Si O Si Si O Si Si O O O O O O Si O O O O Si O O O O Si Si Si O O O Si Si Si O O O O O O O Si O O O Si O O Si Si O O Hf Hf O Hf Hf O Hf O O O O O Hf O O O O Hf O O Hf Hf Hf Hf Hf O Hf O O Hf Hf O O O O O O O O Hf O O Hf O Hf O O O O O Hf O O Hf O O O O O Hf O O O O Hf O Hf O O O Hf O P O P O O O O O P P P O O O O O Nd O O O Nd O P O O O", "tags": "11100010101011010011110001001100010111001110101101010011110111000111000021212112221112111112212111112221211122222222222121111112212221112112122211111111111111111111111111", "positions_angstrom": [[7.358, 0.66, 9.769], [1.289, 7.899, 9.646], [9.651, 8.551, 12.589], [3.056, 2.138, 5.226], [9.836, 2.84, 7.519], [6.588, 8.017, 8.476], [9.365, 7.019, 12.106], [6.633, 6.939, 7.272], [2.811, 8.247, 9.26], [5.746, 5.693, 6.784], [5.56, 3.45, 11.288], [9.728, 3.36, 5.965], [9.401, 9.632, 10.289], [7.913, 0.083, 12.24], [7.892, 8.933, 8.321], [2.578, 0.224, 11.112], [4.562, 0.267, 6.394], [6.863, 2.815, 7.459], [6.397, 6.517, 11.418], [1.696, 2.615, 11.62], [0.541, 4.254, 16.263], [6.462, 7.327, 9.977], [1.737, 2.535, 6.06], [1.404, 1.349, 7.136], [3.181, 6.99, 6.639], [0.635, 6.424, 9.858], [0.522, 5.616, 8.468], [4.098, 9.515, 7.26], [9.387, 9.977, 11.864], [3.799, 9.208, 13.013], [2.936, 9.624, 8.412], [5.341, 8.984, 8.149], [10.031, 4.957, 6.09], [0.103, 0.537, 12.072], [1.696, 6.51, 6.238], [1.255, 1.179, 11.087], [3.731, 8.471, 10.567], [2.53, 6.915, 13.019], [3.284, 7.019, 8.274], [5.412, 4.876, 8.145], [3.862, 9.817, 11.494], [0.622, 1.476, 9.62], [6.222, 4.922, 11.193], [1.871, 3.975, 6.828], [4.137, 3.519, 12.01], [6.883, 3.196, 5.864], [1.498, 5.742, 12.591], [2.769, 3.07, 12.772], [3.531, 8.483, 6.137], [1.962, 4.396, 13.342], [0.426, 2.668, 5.104], [3.968, 7.598, 13.277], [5.512, 3.273, 8.259], [0.095, 1.511, 8.092], [9.691, 6.694, 10.538], [7.788, 6.726, 12.25], [1.53, 5.622, 10.96], [6.226, 5.518, 16.534], [6.562, 4.777, 5.735], [5.3, 0.047, 11.321], [9.234, 0.914, 15.199], [8.498, 10.197, 9.087], [9.449, 0.382, 7.994], [4.343, 6.039, 6.059], [8.344, 2.953, 5.257], [6.761, 0.78, 11.302], [5.36, 2.866, 9.782], [5.202, 7.035, 12.404], [0.892, 5.282, 6.93], [4.426, 1.811, 6.017], [4.299, 2.592, 7.44], [5.72, 2.302, 5.169], [7.4, 1.77, 24.466], [0.194, 3.466, 20.648], [2.148, 0.627, 24.885], [0.783, 8.161, 20.76], [3.9, 1.777, 24.465], [4.51, 9.924, 19.202], [2.217, 4.363, 17.219], [2.144, 5.88, 24.893], [0.397, 3.03, 22.887], [9.148, 8.32, 24.835], [9.318, 7.157, 20.274], [4.286, 7.478, 14.894], [4.612, 0.744, 20.726], [5.652, 0.626, 24.889], [6.349, 3.69, 18.735], [2.38, 6.821, 21.105], [0.109, 9.265, 19.135], [5.876, 6.041, 18.398], [6.333, 1.34, 17.93], [0.395, 5.556, 23.078], [3.895, 7.03, 24.463], [0.925, 8.353, 17.559], [9.148, 9.688, 23.356], [7.273, 3.37, 20.704], [9.398, 0.388, 19.613], [5.58, 4.426, 21.234], [6.133, 9.747, 17.718], [3.238, 1.869, 19.84], [9.145, 5.878, 24.896], [0.397, 1.773, 24.466], [5.649, 9.691, 23.36], [5.6, 9.416, 21.302], [5.647, 5.882, 24.892], [2.233, 9.558, 21.244], [6.757, 7.875, 18.801], [2.038, 4.184, 21.238], [7.4, 0.305, 23.068], [5.647, 3.069, 24.84], [9.148, 3.065, 24.848], [2.147, 9.694, 23.357], [2.144, 8.322, 24.829], [0.396, 8.282, 22.876], [7.398, 7.027, 24.465], [0.396, 0.308, 23.07], [9.147, 4.437, 23.374], [7.407, 3.028, 22.887], [5.644, 8.323, 24.835], [7.554, 10.127, 19.464], [3.898, 8.282, 22.877], [0.82, 1.35, 20.198], [3.712, 5.187, 20.678], [1.408, 3.104, 18.758], [5.815, 3.101, 16.283], [7.455, 8.541, 20.62], [2.233, 8.03, 19.047], [7.402, 8.277, 22.879], [3.896, 5.555, 23.08], [6.193, 1.717, 20.821], [3.901, 0.308, 23.073], [5.647, 4.443, 23.37], [2.149, 3.068, 24.84], [5.074, 10.118, 16.195], [3.884, 5.065, 18.722], [2.653, 6.318, 16.494], [0.396, 7.029, 24.462], [9.993, 6.905, 17.846], [3.758, 8.316, 20.445], [9.146, 0.622, 24.886], [9.228, 9.52, 21.252], [7.399, 5.554, 23.079], [2.144, 4.441, 23.369], [3.899, 3.03, 22.883], [6.718, 2.746, 17.531], [5.021, 6.796, 20.302], [3.592, 7.513, 16.278], [8.953, 2.282, 20.086], [2.622, 8.722, 16.329], [4.69, 7.579, 17.362], [4.841, 4.667, 14.567], [8.148, 2.995, 17.143], [9.406, 6.143, 19.062], [6.046, 4.47, 15.376], [9.208, 10.46, 16.372], [10.423, 6.093, 12.979], [2.977, 1.89, 13.802], [9.018, 4.368, 21.338], [6.576, 2.3, 11.871], [10.498, 5.111, 19.384], [9.434, 3.281, 15.2], [7.392, 4.3, 14.686], [10.368, 9.434, 16.231], [9.517, 0.756, 17.67], [3.257, 0.8, 15.754], [3.141, 2.897, 16.601], [1.903, 1.655, 19.096], [1.955, 0.663, 17.985], [8.012, 5.558, 18.89], [7.889, 9.711, 16.598]]}, "structure_after_r2SCAN": {"cell_angstrom": [10.5, 10.5, 30.0], "elements": "O O O O O Si Si O Si Si Si Si O O O O O O Si O O O Si O Si Si O Si Si O O O O O O Si O O O O Si O O O O Si Si Si O O O Si Si Si O O O O O O O Si O O O Si O O Si Si O O Hf Hf O Hf Hf O Hf O O O O O Hf O O O O Hf O O Hf Hf Hf Hf Hf O Hf O O Hf Hf O O O O O O O O Hf O O Hf O Hf O O O O O Hf O O Hf O O O O O Hf O O O O Hf O Hf O O O Hf O P O P O O O O O P P P O O O O O Nd O O O Nd O P O O O", "tags": "11100010101011010011110001001100010111001110101101010011110111000111000021212112221112111112212111112221211122222222222121111112212221112112122211111111111111111111111111", "positions_angstrom": [[7.397, 0.679, 9.768], [1.278, 7.92, 9.618], [9.708, 8.555, 12.588], [3.056, 2.138, 5.226], [9.836, 2.84, 7.519], [6.588, 8.017, 8.476], [9.428, 7.018, 12.13], [6.633, 6.939, 7.272], [2.807, 8.248, 9.247], [5.746, 5.693, 6.784], [5.602, 3.468, 11.28], [9.728, 3.36, 5.965], [9.411, 9.606, 10.279], [7.951, 0.076, 12.227], [7.892, 8.933, 8.321], [2.631, 0.25, 11.068], [4.562, 0.267, 6.394], [6.863, 2.815, 7.459], [6.482, 6.5, 11.386], [1.735, 2.61, 11.605], [1.245, 4.792, 16.188], [6.526, 7.313, 9.956], [1.737, 2.535, 6.06], [1.404, 1.349, 7.136], [3.181, 6.99, 6.639], [0.674, 6.431, 9.853], [0.522, 5.616, 8.468], [4.098, 9.515, 7.26], [9.425, 9.969, 11.849], [3.847, 9.228, 12.959], [2.936, 9.624, 8.412], [5.341, 8.984, 8.149], [10.031, 4.957, 6.09], [0.153, 0.513, 12.035], [1.696, 6.51, 6.238], [1.289, 1.174, 11.063], [3.732, 8.468, 10.544], [2.696, 6.878, 13.12], [3.284, 7.019, 8.274], [5.412, 4.876, 8.145], [3.898, 9.824, 11.446], [0.633, 1.49, 9.614], [6.311, 4.91, 11.146], [1.871, 3.975, 6.828], [4.176, 3.594, 12.011], [6.883, 3.196, 5.864], [1.614, 5.801, 12.583], [2.816, 3.078, 12.73], [3.531, 8.483, 6.137], [1.954, 4.388, 13.307], [0.426, 2.668, 5.104], [4.119, 7.645, 13.229], [5.512, 3.273, 8.259], [0.095, 1.511, 8.092], [9.75, 6.651, 10.573], [7.85, 6.733, 12.243], [1.647, 5.701, 10.956], [6.886, 5.967, 16.276], [6.562, 4.777, 5.735], [5.344, 0.034, 11.277], [10.048, 1.458, 15.027], [8.509, 10.188, 9.086], [9.449, 0.382, 7.994], [4.343, 6.039, 6.059], [8.344, 2.953, 5.257], [6.796, 0.778, 11.296], [5.364, 2.869, 9.785], [5.263, 7.073, 12.277], [0.892, 5.282, 6.93], [4.426, 1.811, 6.017], [4.299, 2.592, 7.44], [5.72, 2.302, 5.169], [8.176, 2.206, 24.259], [0.957, 3.919, 20.468], [2.923, 1.063, 24.678], [1.551, 8.631, 20.54], [4.675, 2.213, 24.259], [5.299, 10.422, 18.973], [2.896, 4.856, 17.138], [2.92, 6.316, 24.686], [1.172, 3.466, 22.68], [9.923, 8.756, 24.628], [10.052, 7.603, 20.095], [4.679, 7.625, 14.782], [5.41, 1.204, 20.528], [6.427, 1.062, 24.682], [7.086, 4.153, 18.484], [3.17, 7.29, 20.876], [0.836, 9.693, 18.908], [6.601, 6.491, 18.16], [7.183, 1.81, 17.702], [1.17, 5.992, 22.872], [4.67, 7.466, 24.256], [1.623, 8.74, 17.327], [9.923, 10.124, 23.15], [8.05, 3.865, 20.457], [10.164, 0.835, 19.425], [6.368, 4.899, 21.027], [6.94, 10.25, 17.471], [4.011, 2.339, 19.678], [9.92, 6.314, 24.689], [1.172, 2.209, 24.259], [6.424, 10.127, 23.153], [6.368, 9.874, 21.087], [6.422, 6.318, 24.686], [3.006, 10.006, 21.042], [7.507, 8.331, 18.536], [2.808, 4.656, 21.035], [8.175, 0.741, 22.861], [6.422, 3.505, 24.633], [9.924, 3.501, 24.642], [2.922, 10.13, 23.15], [2.919, 8.758, 24.622], [1.172, 8.718, 22.669], [8.173, 7.463, 24.258], [1.172, 0.744, 22.864], [9.922, 4.873, 23.167], [8.182, 3.464, 22.68], [6.419, 8.759, 24.628], [8.332, 10.562, 19.255], [4.673, 8.718, 22.67], [1.599, 1.783, 20.048], [4.487, 5.664, 20.503], [2.151, 3.548, 18.612], [6.646, 3.532, 16.027], [8.203, 8.974, 20.379], [2.947, 8.527, 18.853], [8.177, 8.713, 22.672], [4.672, 5.991, 22.873], [6.971, 2.202, 20.583], [4.676, 0.744, 22.866], [6.423, 4.879, 23.164], [2.924, 3.504, 24.634], [5.832, 10.595, 15.992], [4.629, 5.534, 18.541], [3.044, 6.966, 16.574], [1.171, 7.465, 24.256], [10.623, 7.356, 17.652], [4.519, 8.791, 20.182], [9.921, 1.058, 24.68], [9.998, 9.964, 21.046], [8.175, 5.99, 22.872], [2.92, 4.877, 23.162], [4.674, 3.466, 22.677], [7.535, 3.225, 17.296], [5.797, 7.271, 20.083], [4.162, 7.978, 16.189], [9.727, 2.738, 19.906], [3.36, 9.293, 16.177], [5.323, 7.971, 17.176], [5.715, 4.984, 14.199], [8.966, 3.51, 16.958], [10.124, 6.584, 18.89], [6.85, 4.899, 15.121], [10.001, 10.966, 16.165], [10.546, 6.137, 13.001], [3.056, 1.965, 13.816], [9.793, 4.837, 21.137], [6.575, 2.29, 11.875], [11.252, 5.577, 19.185], [10.233, 3.797, 15.01], [8.244, 4.81, 14.527], [11.143, 9.918, 16.025], [10.286, 1.221, 17.491], [3.973, 1.306, 15.759], [3.872, 3.483, 16.38], [2.672, 2.115, 18.96], [2.731, 1.157, 17.82], [8.723, 5.977, 18.781], [8.673, 10.22, 16.334]]}, "notes_on_the_results": {"known_limit": "Where our DFT code holds a lanthanide's 4f shell in the core, it uses pslibrary's PAW files with an added f projector. That projector was set by agreement with VASP, so a repeat in VASP isn't wholly independent. "}, "run_times": ["melt and quench of 2 cells with the learned potential PET-MAD, 64 runs (170 atoms): 2,519 to 5,143 s each on 4 vCPUs (AMD EPYC, Intel Xeon).", "r²SCAN relaxation in our DFT code, 127 runs (170 atoms): 147 to 1,183 s each on 16 vCPUs (AMD EPYC, Intel Xeon).", "HSE06 single point in our DFT code, 4 runs (170 atoms): 701 to 963 s each on 16 vCPUs (Intel Xeon).", "r²SCAN relaxation in our DFT code (170 atoms): 905 s on 16 vCPUs (Intel Xeon)."]}